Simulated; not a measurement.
{"formula": "BaHfSe3", "space_group": "P-1", "property": "effective masses", "method": {"name": "r²SCAN+rVV10 without spin–orbit coupling or phonons, as the bare bands' conductivity masses, averaged over each edge's carriers at 300 K", "program": "The DFT code and BoltzTraP2 26.3.1"}, "notes": ["A carrier's mass is the harmonic mean over directions.", "The distance to the next band is the least at one k-point, among the states within 0.1 eV of the edge.", "The remaining notes are on the crystal's structure and ground state.", "The ground state's two gaps alone don't show whether spin–orbit coupling has inverted the bands.", "With spin–orbit coupling a gap in r²SCAN+rVV10 is usually too narrow, unless the bands are inverted, so it needn't be nearer the real one than the gap without."], "caution": "Some of these results are doubtful; see the notes after them.", "structure": {"cell": {"a": 6.475, "b": 7.171, "c": 7.162, "alpha": 60.03, "beta": 80.44, "gamma": 89.01}, "sites": [["Ba", "2i", 0.2334, 0.6599, 0.6715], ["Hf", "1a", 0, 0, 0], ["Hf", "1d", 0.5, 0, 0], ["Se", "2i", 0.2118, 0.148, 0.1935], ["Se", "2i", 0.2265, 0.6579, 0.1565], ["Se", "2i", 0.3099, 0.188, 0.6546]], "relaxed_in": "r²SCAN+rVV10", "starting_structure": "a calculated one from the Alexandria database"}, "values": {"electron_mass_mₑ": 0.27, "electron_masses_by_direction_mₑ": {"at 11° from the normal to the bc plane": 0.16, "at 12° from b": 0.3, "at 21° from c": 0.76}, "electron_density_of_states_mass_mₑ": 0.28, "effective_density_of_conduction_states_at_300_K_per_cm3": 3.6e+18, "conduction_bottom_at": "Γ", "distance_to_the_next_conduction_band_eV": 1.53, "hole_mass_mₑ": 0.62, "hole_masses_by_direction_mₑ": {"at 9° from b": 0.3, "at 26° from c": 0.91, "at 16° from the normal to the bc plane": 2.3}, "hole_density_of_states_mass_mₑ": 1.4, "effective_density_of_valence_states_at_300_K_per_cm3": 4.1e+19, "valence_top_at": "Γ", "distance_to_the_next_valence_band_eV": 0.01}, "ground_state": {"method": "r²SCAN+rVV10", "program": "dft", "energy_above_hull_meV_per_atom": 43, "magnetic_order": "none"}, "notes_on_the_results": {"notes": ["The gap of these bands, 0.28 eV, is well under HSE06's with spin–orbit coupling, 0.47, so a light band's mass is probably too light.", "The remaining notes are on the crystal's structure and ground state.", "The crystal lies 43 meV per atom above another structure of this formula, one from our own calculations in space group Pnma.", "In r²SCAN+rVV10, a gap as narrow as this crystal's is often half the real one, or less."], "on_the_method": {"known_error": "These bands' gap is far from HSE06's, which our tests don't cover, and a light band's mass can then be off by a factor of two or more."}}, "run_times": {"this_property": ["r²SCAN+rVV10 single point with band energies, 5 runs (10 atoms, 96 k-points): from 19 s (bands at 320 k-points) to 22 s (bands at 297 k-points) on 16 vCPUs (AMD EPYC), summing to 1.7 min.", "BoltzTraP2, band interpolation and Boltzmann transport (10 atoms, 4 bands, 641 irreducible k-points): 8 s on 4 vCPUs (Intel Xeon).", "Together these used 28 vCPU-minutes."]}}